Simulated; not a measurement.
{"formula": "C20H16Cl4", "space_group": "P-1", "property": "relaxed structure and formation energy", "method": {"name": "r²SCAN+rVV10", "program": "dft", "known_error": "On molecular and organic crystals with hydrogen in our tests, none with a Hubbard U, it put 14 formation energies 0.1 eV per atom below their measured enthalpies, and made volumes 5% too small, on average. Its competing phases and elements may have used any of our builds. Put on one zero, their energies agreed within 0.13 meV per atom in nine of ten, but about one magnetic run in fifty ended in another state."}, "notes": ["The hull is built from a list of measured and predicted phases of these elements, in the same method. Most of those were relaxed by a learned potential and then loosely by DFT, which in a few left the potential's cell as it was.", "The formation energy leaves out zero-point energy, which matters with so much hydrogen.", "The cohesive energy is relative to free atoms, and not to free molecules.", "An organic compound can lie far above the hull and still keep, since its bonds change only over high barriers.", "The groups are judged by their atoms' distances, and leave out bonds to metals.", "A label such as C1 counts that element's sites, in the structure's order.", "The formation energy is relative to graphite, H₂ molecules and Cl₂ molecules.", "Our list of phases has no other structure of this formula, so none was compared.", "In a crystal of molecules, the gap in r²SCAN+rVV10 was typically 35 to 45% narrower than by G₀W₀ in our tests."], "structure": {"cell": {"a": 6.946, "b": 8.674, "c": 14.86, "alpha": 73.01, "beta": 77.62, "gamma": 70.17}, "sites": [["C", "2i", 0.0035, 0.0548, 0.253], ["C", "2i", 0.0651, 0.0593, 0.3452], ["C", "2i", 0.088, 0.7689, 0.8109], ["C", "2i", 0.0877, 0.6227, 0.7729], ["C", "2i", 0.1158, 0.8216, 0.6059], ["C", "2i", 0.1329, 0.4058, 0.2129], ["C", "2i", 0.1835, 0.5546, 0.3268], ["C", "2i", 0.196, 0.6439, 0.6707], ["C", "2i", 0.1937, 0.4074, 0.3038], ["C", "2i", 0.2428, 0.5458, 0.4124], ["C", "2i", 0.2632, 0.2509, 0.3665], ["C", "2i", 0.2797, 0.0964, 0.3346], ["C", "2i", 0.303, 0.2737, 0.1712], ["C", "2i", 0.3094, 0.3905, 0.4754], ["C", "2i", 0.3184, 0.2433, 0.4527], ["C", "2i", 0.3713, 0.9785, 0.8963], ["C", "2i", 0.3797, 0.2981, 0.0754], ["C", "2i", 0.3821, 0.1182, 0.2334], ["C", "2i", 0.4544, 0.8252, 0.9588], ["C", "2i", 0.4593, 0.0073, 0.8012], ["H", "2i", 0.0077, 0.7607, 0.8831], ["H", "2i", 0.0729, 0.8126, 0.5416], ["H", "2i", 0.0875, 0.9323, 0.3912], ["H", "2i", 0.1125, 0.013, 0.7257], ["H", "2i", 0.1225, 0.5283, 0.1636], ["H", "2i", 0.1338, 0.9792, 0.2133], ["H", "2i", 0.1295, 0.6757, 0.2777], ["H", "2i", 0.1822, 0.5064, 0.8147], ["H", "2i", 0.1849, 0.5485, 0.6394], ["H", "2i", 0.2493, 0.752, 0.8157], ["H", "2i", 0.2406, 0.8805, 0.583], ["H", "2i", 0.2387, 0.66, 0.4297], ["H", "2i", 0.3599, 0.6177, 0.6746], ["H", "2i", 0.3573, 0.3837, 0.5415], ["H", "2i", 0.3699, 0.122, 0.5021], ["H", "2i", 0.3779, -0.0132, 0.3789], ["Cl", "2i", 0.1673, 0.1314, 0.9359], ["Cl", "2i", 0.2644, 0.4795, 0.9965], ["Cl", "2i", 0.3574, 0.7891, 0.0768], ["Cl", "2i", 0.3734, 0.205, 0.7272]], "relaxed_in": "r²SCAN+rVV10", "before_relaxation": {"source": "a measured one from the Crystallography Open Database", "space_group": "P-1", "cell": {"a": 7.054, "b": 8.812, "c": 15.016, "alpha": 72.98, "beta": 77.56, "gamma": 69.71}, "sites": [["C", "2i", 0.0093, 0.0556, 0.2545], ["C", "2i", 0.0703, 0.0632, 0.3449], ["C", "2i", 0.0807, 0.7715, 0.8104], ["C", "2i", 0.0831, 0.6253, 0.7744], ["C", "2i", 0.1105, 0.8172, 0.6074], ["C", "2i", 0.1333, 0.4043, 0.2117], ["C", "2i", 0.1809, 0.5528, 0.3241], ["C", "2i", 0.1909, 0.6438, 0.6726], ["C", "2i", 0.1935, 0.4066, 0.302], ["C", "2i", 0.2379, 0.5448, 0.409], ["C", "2i", 0.2643, 0.2532, 0.3642], ["C", "2i", 0.2807, 0.0988, 0.3334], ["C", "2i", 0.304, 0.2722, 0.1705], ["C", "2i", 0.3047, 0.3933, 0.471], ["C", "2i", 0.3176, 0.2471, 0.4492], ["C", "2i", 0.3726, 0.9772, 0.8953], ["C", "2i", 0.3816, 0.296, 0.0757], ["C", "2i", 0.3826, 0.1199, 0.2323], ["C", "2i", 0.4551, 0.827, 0.957], ["C", "2i", 0.4597, 0.0044, 0.8014], ["H", "2i", 0.018, 0.764, 0.874], ["H", "2i", 0.065, 0.808, 0.549], ["H", "2i", 0.094, 0.955, 0.386], ["H", "2i", 0.096, 0.005, 0.727], ["H", "2i", 0.115, 0.513, 0.169], ["H", "2i", 0.128, 0.987, 0.218], ["H", "2i", 0.139, 0.655, 0.282], ["H", "2i", 0.167, 0.522, 0.812], ["H", "2i", 0.183, 0.556, 0.645], ["H", "2i", 0.22, 0.761, 0.815], ["H", "2i", 0.226, 0.87, 0.586], ["H", "2i", 0.233, 0.642, 0.424], ["H", "2i", 0.336, 0.623, 0.675], ["H", "2i", 0.352, 0.389, 0.524], ["H", "2i", 0.366, 0.141, 0.492], ["H", "2i", 0.367, 0.007, 0.372], ["Cl", "2i", 0.1699, 0.1301, 0.9343], ["Cl", "2i", 0.2678, 0.4759, 0.9972], ["Cl", "2i", 0.3567, 0.7926, 0.0743], ["Cl", "2i", 0.3709, 0.1994, 0.7272]]}}, "values": {"formation_energy_eV_per_atom": -0.061, "energy_above_hull_meV_per_atom": 162, "cohesive_energy_eV_per_atom": 4.98, "band_gap_eV": 3.97, "gap_is_direct": false, "least_direct_gap_eV": 3.98, "density_g_per_cm3": 1.66, "volume_Å3_per_atom": 9.98, "magnetic_order": "none", "covalent_groups_of_non_metals_per_formula_unit": {"C20H16Cl4": 1}, "dimensions_of_bonding": 0, "is_polar": false, "nearest_neighbours_Å": {"C–H": 1.08, "C–C": 1.39, "C–Cl": 1.71}, "neighbours": {"C1, C3, C5 and C8": "2 H at 1.09 to 1.10 Å (106° apart) and 2 C at 1.53 to 1.55 Å (C–C–C 114°)", "C2, C4, C6 and C12": "1 H at 1.09 Å and 3 C at 1.50 to 1.60 Å", "C7, C10, C14 and C15": "1 H at 1.08 to 1.09 Å and 2 C at 1.39 Å (C–C–C 120°)", "C9, C11, C13 and C18": "3 C at 1.39 to 1.51 Å", "C16, C17, C19 and C20": "2 C at 1.39 to 1.40 Å (119 to 121° apart) and 1 Cl at 1.71 to 1.73 Å", "H1, H2, H3, H4, H5, H6, H7, H8, H9, H10, H11, H12, H13, H14, H15 and H16": "1 C at 1.08 to 1.10 Å", "Cl1, Cl2, Cl3 and Cl4": "1 C at 1.71 to 1.73 Å"}, "lowest_mixture_of_other_formulas": [{"formula": "C", "share_of_atoms": 0.425}, {"formula": "CH4", "space_group": "I-43m", "share_of_atoms": 0.375, "formation_energy_eV_per_atom": -0.258, "structure_is_from": "the Materials Project"}, {"formula": "HCl", "space_group": "Cmc2_1", "share_of_atoms": 0.2, "formation_energy_eV_per_atom": -0.632, "structure_is_from": "the Materials Project"}], "energy_above_that_mixture_meV_per_atom": 162}, "measured": ["Measured at 150 K: a = 7.054 Å, b = 8.812 Å, c = 15.016 Å, α = 72.98°, β = 77.56° and γ = 69.71° (Wilson and Howard, Acta Crystallographica C, 1998; COD 2007157). The relaxed volume is 3.8% smaller. In the measured cell, the relaxed fractional coordinates put every atom but H within 0.08 Å of its measured place, and every H within 0.27 Å. A measured place of H is often rough, above all where it was found with X-rays, which hardly see H and put it too near the atom that it is bonded to."], "notes_on_the_results": {"notes": ["DFT reaches this structure both by itself and after a learned potential has taken the relaxation's first steps. No distortion of lower symmetry was looked for, except any that an order of spins or orbitals brings, so the crystal may be unstable against one.", "The strongest bonds, judged by their lengths, form separate C₂₀H₁₆Cl₄ groups, and the shortest contact between those is H–H at 2.17 Å. Between atoms other than H it is C–Cl at 3.28 Å.", "No moments survive from a start with parallel spins.", "The band gap is indirect, from the zone-boundary point k = (0.5, 0, 0) to the zone-boundary point k = (0.5, 0.5, 0.5). The least direct gap lies at the zone-boundary point k = (0.5, 0, 0). Here k is in the reciprocal axes of the conventional cell."]}, "run_times": {"relaxation_and_ground_state": ["The learned potential PET-MAD, first guess at the structure, which DFT may not use (80 atoms): 97 s on 4 vCPUs (AMD EPYC).", "r²SCAN+rVV10 single point, 2 runs (80 atoms, spin-polarised): 22 s (12 k-points) and 34 s (16 k-points) on 16 vCPUs.", "r²SCAN+rVV10 relaxation, 4 runs (80 atoms): from 17 s (18 k-points, 2 steps) to 61 s (12 k-points, 13 steps) on 16 vCPUs, summing to 2.0 min.", "r²SCAN+rVV10 single point with band energies, 2 runs (80 atoms, 18 k-points): 13 s (bands at 29 k-points) and 43 s (bands at 60 k-points) on 16 vCPUs (AMD EPYC).", "Together these used 68 vCPU-minutes."]}}